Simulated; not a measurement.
{"film": "amorphous In–Sn oxide (In:Sn = 9:1)", "defect": "one added H", "series": "Added H atoms in amorphous In–Sn oxide (In:Sn = 9:1), from site to site", "method": "Plane-wave PAW DFT in our DFT code, at the one k-point (¼, ¼, ¼) and at the film's own fixed lattice. r²SCAN found the structures, with the middle of a smooth cutoff at 330 eV in the searches and then at 540 eV. HSE06, DD-PBE0 and HISS are single points at those structures, at 510 eV. DD-PBE0 has 1/ε∞ = 0.242 of exact exchange, by the film's calculated ε∞, and HISS is a double range-separated hybrid. An even number of electrons was relaxed without spin, and then tested for a lower magnetic state in r²SCAN, but in the hybrids only at saddles with a narrow gap. \"HSE06, relaxed\" is no single point, but has each structure converged again in HSE06. At each charge DFT relaxed starting structures about the site, and for a full shell that stayed there a learned potential proposed more. The lowest form at the site was taken, which needn't be the lowest in the cell. Where hops were searched, it then settled, step by step, into any lower minimum that it reaches with its electrons kept, either over less than 0.2 eV or, if that minimum is no hop away, by a way no higher than its lowest hop. Values are for the settled form unless they say otherwise. H was searched throughout one sphere, of radius 3.5 Å about an O, so its forms lie at different places. At +1 it's a hydroxyl. At −1 it was searched as H⁻ on metal, and separately as a hydroxyl beside two electrons that metals trap within 4.2 Å of the H, and a level takes the lower of those in each method unless it says otherwise. That second search mostly began by drawing two metals together as the O between them made way, or by making room for a lone pair on any Sn, Sb or Ge. It had no learned potential, hops or settling, so how fast its form arises is unknown, and charge 0 wasn't started from it. A formation energy has the Fermi level at the conduction edge, counts O from ½O₂ and H from ½H₂ at rest, and has Kumagai and Oba's correction for a charge's images. A level (q/q′) is the Fermi level at which those charges tie. Levels are counted from the same method's conduction edge in the perfect cell, with its atoms at rest, so a negative one is in the gap and a positive one in the band. That edge is at Γ, from a 2×2×2 mesh. Electrons that spread over more than a quarter of the atoms are the band's, and give no value. Atoms' shares and charges, lengths and harmonic wavenumbers are r²SCAN's. A free energy adds the ideal gas and three modes for each atom that comes or goes, and no other change in the film's vibrations or edges. To see whether the glass itself had relaxed, each full shell's form was undone, with any missing O put back in the best of up to 25 holes. A form one hop away wasn't, and may include such a gain. It's the end of one of the lowest few hops, and others may end lower. A metal counts as bonded to O and to H within 2.65 and 2.45 Å for In and 2.6 and 2.35 Å for Sn. A bond to O is broken or made if it passes that by 0.15 Å on both sides. Coordinates are in Å from the O, the vacant site, the H or the middle of two H.", "film's_making": "The film is modelled by 6 cubic and periodic cells of 153 atoms, with no surface and no hydrogen of their own. They're fully oxidised (In at +3, Sn at +4), so no cation dopes them, and they have no carriers. A learned potential cooled each from a melt, at 30 K/ps from 1,900 to 700 K, at no pressure. Its cations began mixed at random, and cells so small can't show whether they would separate. 6 more of this film's cells were dropped for beginning to crystallise. r²SCAN relaxed the cells to zero pressure, though a cube keeps a shear stress, mostly of 1 to 2 GPa, and aged them: it put a vacancy (neutral, and +2) or a proton at each O, or a hydride beside each metal atom, relaxed, undid that and relaxed again, and kept forms that were over 0.04 eV lower with no O–O or metal–metal bond. A wider search can still find lower ones. A sputtered or ALD film isn't made so, and its structure may differ.", "known_errors": "A random sample of defects was repeated, across some tens of amorphous oxides of In or Sn with various other cations. At the same structures, 34 r²SCAN levels differed in VASP by 0.03 eV, and 70 formation energies by 0.05 (root mean squares; 2 and 4% of the gap). From each method's conduction edge, 136 levels lay on average 0.53 eV higher in r²SCAN than in the RPA with G₀W₀'s edge, and 0.38 higher in HSE06 (20 and 14% of G₀W₀'s gap). DD-PBE0's and HISS's differed from the RPA's by 2 and 4% of it (root mean squares), though their gaps are 19 and 23% wider. None of those was a one-electron level, or that of a hydroxyl's own search. At 16 sites in ten oxides with other cations than In, Ga and Zn, about 50% more starts were added to r²SCAN's search for a hydroxyl at −1. Fourteen kept their energy within 0.05 eV. One came out 0.09 eV higher, and one 0.74 lower, which lowers its level by about a third of r²SCAN's gap. The following tests are of the same methods in amorphous In–Ga–Zn oxides. At 34 sites r²SCAN's search was repeated with twice the effort and another seed. Of their 60 forms, 49 kept their energy within 0.05 eV. Seven came out lower, by up to 0.4 eV (about 30% of r²SCAN's gap), and four higher, by up to 0.75. Forms in five compositions were relaxed again in cells eight times as large, in r²SCAN at the lower cutoff and with no new search. Some bare vacancies then gave their electrons to the band, and fell by 0.4 to 1.5 eV (30% of r²SCAN's gap or more), so the small cell can hold forms that a film wouldn't. They were all three neutral ones whose filled level lay within 0.3 eV of the conduction edge, three of 13 from there to 0.7, and seven of nine at +1 within 0.6, but none of 13 deeper forms. With electrons kept at the defect, 39 levels moved by 0.05 eV (root mean square; 4% of that gap), and 81 formation energies by 0.06, but 20 others, in which more than five atoms move over 0.5 Å, by 0.18 (15%). Those tests were made before the hydroxyl was searched at −1. With about twice the starts its energy stayed within 0.05 eV at 17 of 24 sites, fell at six, by up to 0.3 eV (about 25% of r²SCAN's gap), and rose at one, by 0.4. A site then also starts from the whole cell's other minima, which lowered about one in eight, by a median of 0.3 eV and up to 1.2. Others may be missed by as much. In cells eight times as large, 20 forms with two electrons trapped beside one H were relaxed again too. Five of the nine whose filled level lay over r²SCAN's conduction edge or within 0.3 eV of it gave them to the band, but none of 11 deeper ones. With their electrons kept, their levels moved by 0.05 eV (root mean square; 3% of r²SCAN's gap). With the hydroxyl, 13 r²SCAN levels differed in VASP by 0.02 eV (2% of the gap), and 11 lay on average 0.57 eV over the RPA's, HSE06's 0.36 over, DD-PBE0's 0.04 under and HISS's 0.06 over (19, 12, 1 and 2% of G₀W₀'s gap). The correction for images puts its whole charge at the H, which by a model of two point charges lowers its level by about 0.02 eV.", "lab_check": "Nothing that this method gives for defects in this film has been checked against measurements. Against six measured amorphous oxides with Sn or Mg, HSE06's gaps were on average 31% too narrow, and HISS's and DD-PBE0's 12 and 15% off (root mean squares). What follows is of the same method in oxides of In, Ga and Zn alone. We found no measured thermodynamic level or formation energy of this defect in an amorphous film, so those and their trends with composition are unchecked. r²SCAN and HSE06 make H a shallow donor in crystalline ZnO, In₂O₃ and β-Ga₂O₃, as H or muonium is observed to be, while DD-PBE0 and HISS put its (+1/−1) level 0.3 eV under β-Ga₂O₃'s conduction edge. In dense amorphous InGaZnO₄ each method makes the lowest H⁺ stabler than the lowest H⁻ up to the conduction edge, in all eight cells, and in HSE06 no neutral atom was stable at any of 58 sites, as measured carriers and muons imply. A hydroxyl beside two trapped electrons, which was searched after that check, is stabler than the cell's lowest H⁺ at the edge in one of them in DD-PBE0 and HISS, and in none in r²SCAN or HSE06. With no bar set, H⁻'s filled level there (at the 50 or so sites where it stood out from the valence band) was on average 27% shallower in HSE06 than a measured state that grows with H but may be OH's, and 3 to 6% deeper in HISS and DD-PBE0. Five of hydrogen's harmonic wavenumbers in crystalline ZnO and In₂O₃ were 5.3% from measured ones in r²SCAN (root mean square, with the stretches' anharmonicity taken out), which just misses our bar of 5%. HSE06's gap of amorphous InGaZnO₄ is 21% under measured ones, and DD-PBE0's and HISS's are 8 to 9% over.", "cell": {"atoms": "In54 Sn6 O93", "side_Å": 12.66, "film's_density_g/cm³": 6.94}, "site": "cell 3, site 68, an O that was chosen at random, apart from its cell's others", "cell's_gap_eV": {"r²SCAN": 1.15, "HSE06": 2.1, "DD-PBE0": 2.72, "HISS": 3.06, "HSE06, relaxed": 2.2}, "calculated_static_permittivity_in_the_correction": 17.5, "charges": [{"charge": "+1", "starting_structures": "54, of which 9 went to another place or bonding", "hydrogen_is": "a hydroxyl", "hydrogen": [{"nearest_O_Å": 0.98, "next_O_Å": 1.91, "between_those_O_Å": 2.86, "nearest_O's_metals": "In at 2.16 Å (6 O), In at 2.27 Å (6 O)", "Bader_charge_e": 0.6}], "from_the_chosen_site_Å": 3.21, "film's_change": {"furthest_move": "In by 1.30 Å", "move_over_0.5_Å": "4 In and 7 O", "bonds_broken": "7 In–O", "bonds_made": "10 In–O"}, "atoms_within_3.5_Å_xyz": "H 0.00 0.00 0.00; O 0.91 0.28 -0.22; O -1.64 -0.97 0.11; O -1.47 1.94 -0.62; In 2.02 -1.69 0.02; In 1.86 1.30 1.43; O -0.91 -0.28 -2.52; Sn -2.50 0.26 -1.30; O 0.55 -2.66 1.30; In -0.13 1.73 -2.50; In -1.02 -2.96 -0.16; O 0.84 -2.66 -1.43; O 1.14 -0.36 2.97; In -1.28 2.72 1.35; O 0.40 2.30 2.43; O 3.24 -0.30 1.04", "H's_wavenumbers_cm⁻¹": [3461, 972, 884], "of_which_the_images'_correction_in_r²SCAN_eV": 0.09}, {"charge": "0", "searched_without": "any start from the hydroxyl beside trapped electrons, which with one electron may be a form too, and the lowest", "starting_structures": "2, of which 1 trapped their charge elsewhere in the film and 1 gave electrons to the conduction band", "no_form": "r²SCAN found none here, and the hybrids weren't tried."}, {"charge": "−1", "searched_as": "H⁻ on metal", "starting_structures": "45, of which 2 went to another place or bonding and 20 gave electrons to the conduction band", "hydrogen_is": "H on metal", "hydrogen": [{"nearest_O_Å": 2.489, "its_metals": "In at 1.76 Å (4 O), In at 1.97 Å (5 O)", "Bader_charge_e": -0.43}], "from_the_chosen_site_Å": 3.19, "film's_change": {"furthest_move": "O by 2.17 Å", "move_over_0.5_Å": "4 O and 1 In", "bonds_broken": "7 In–O", "bonds_made": "5 In–O"}, "atoms_within_3.5_Å_xyz": "H 0.00 0.00 0.00; In -0.20 0.24 1.73; In -0.78 0.60 -1.70; O -0.56 -1.48 -1.92; O 2.56 0.97 0.16; O 1.19 0.47 -2.44; O 1.11 -2.50 0.46; O -2.05 1.91 -0.66; In 2.71 -1.09 0.44; O -0.03 2.34 1.85; O -0.93 -1.56 2.41; In -0.90 -2.92 -0.59; O 0.67 3.00 -0.82; O -2.40 0.71 2.01; O 1.77 0.31 2.75", "H's_wavenumbers_cm⁻¹": [1827, 758, 524], "of_which_the_images'_correction_in_r²SCAN_eV": 0.05, "to_add_for_a_free_energy_eV": {"for its H, against 0.05 bar of H₂": {"100 °C": 0.31}}}, {"charge": "−1", "searched_as": "a hydroxyl beside two trapped electrons", "starting_structures": "89, of which 68 gave electrons to the conduction band, 6 went to another place or bonding and 7 trapped their charge elsewhere in the film. The structure given was relaxed from a minimum of another search in this cell", "hydrogen_is": "a hydroxyl", "hydrogen": [{"nearest_O_Å": 0.97, "next_O_Å": 2.47, "between_those_O_Å": 2.86, "nearest_O's_metals": "Sn at 2.14 Å (6 O), In at 2.36 Å (5 O), In at 2.44 Å (5 O)", "Bader_charge_e": 0.57}], "trapped_electrons": {"of_the_highest_filled_level": "In with 4 O has 20% (and gains 0.59 e), In with 5 O has 16% (and gains 0.48 e)", "closest_of_those_metals": "In–In at 2.88 Å, against 3.59 in the perfect film"}, "from_the_chosen_site_Å": 3.22, "film's_change": {"furthest_move": "O by 2.72 Å", "move_over_0.5_Å": "4 O and 3 In", "bonds_broken": "8 In–O", "bonds_made": "6 In–O"}, "atoms_within_3.5_Å_xyz": "H 0.00 0.00 0.00; O 0.27 0.89 0.28; O 1.03 -0.26 -2.23; Sn 1.81 1.29 -1.15; In -2.52 0.24 -0.51; O -0.06 -1.62 2.16; In 0.55 0.40 2.66; O -2.19 0.54 1.63; O 2.80 -0.42 -0.20; O -0.28 -2.88 -0.78; O -1.93 -0.81 -2.21; In -1.07 2.79 0.67; In 1.58 -2.28 -1.52; O -2.03 2.21 -1.03; O -2.84 -1.83 0.17; In -1.10 -3.09 1.14", "H's_wavenumbers_cm⁻¹": [3672, 885, 591], "trapped_electrons'_Kohn–Sham_level_eV": {"r²SCAN": -0.31, "HSE06": -0.82, "DD-PBE0": -1.41, "HISS": -1.34, "HSE06, relaxed": -0.97}, "of_which_the_images'_correction_in_r²SCAN_eV": 0.01, "relaxed_at_+1,_in_r²SCAN_at_the_lower_cutoff": {"over_the_form_given_at_+1_eV": 2.46, "film's_furthest_atom_from_its_first_place_Å": 2.52}}], "notes": ["In the second form at −1, the film doesn't go back once the defect is undone, but in r²SCAN stays 1.59 eV over where it began."], "note_on_the_runs": "A run of rough relaxations has up to four, with the time of all and the steps of the longest.", "run_times": ["rough r²SCAN relaxations of a search, in our DFT code, 61 runs (153 to 154 atoms): 75 to 2,574 s each on 4 vCPUs (AMD EPYC, Intel Xeon).", "relaxations with a learned potential, and not DFT, 2 runs (154 atoms): 7 to 9 s each on one shared H100.", "r²SCAN relaxation and single point, in our DFT code, 7 runs (153 to 154 atoms): 153 to 580 s each on 8 vCPUs (AMD EPYC, Intel Xeon).", "single points in HSE06, DD-PBE0, HISS, with the search for lower states, in our DFT code, 4 runs (153 to 154 atoms): 41 to 45 s each on one H100.", "HSE06 relaxation and single point, in our DFT code, 4 runs (153 to 154 atoms): 21 to 25 s each on one H100.", "r²SCAN force constants by finite differences, in our DFT code, 3 runs (154 atoms): 294 to 371 s each on 8 vCPUs (AMD EPYC, Intel Xeon).", "the molecule H₂ in each method, in our DFT code (2 atoms): 97 s on 8 vCPUs (AMD EPYC).", "single points in r²SCAN, HSE06, DD-PBE0, HISS, with the search for lower states, in our DFT code (153 atoms): 149 s on one H100.", "single points in HSE06, with the search for lower states, in our DFT code (153 atoms): 39 s on one H100."]}